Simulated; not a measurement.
{"material": "amorphous Nb₀.₈Hf₀.₂O₂.₀₆N₀.₂₃ on GaN", "family": "amorphous insulators on GaN and silicon carbide", "design": {"channel": "GaN", "host": "Nb", "guest": "Hf", "share": 0.2, "nitrogen": 0.1}, "what": "one periodic stack of amorphous Nb₀.₈Hf₀.₂O₂.₀₆N₀.₂₃ and GaN(0001), with two interfaces", "formula": "Ga120Hf6Nb24H18N128O69", "method": "Quenched from the melt with the learned potential PET-MAD, and partly relaxed in r²SCAN with the channel's inner planes held. The barriers use this stack's line-up, HSE06 edges for the channel, and dielectric-dependent PBE0 edges for the vibrating glass. The channel is two mirrored halves, whose backs are capped with hydrogen and face each other across a gap.", "check_against_measurements": {"summary": "Barriers for holes were compared with 18 photoemission values from three groups, mostly of simple oxides on GaN. A change of insulator within one group's values was 0.63 eV off, against 1.03 eV for predicting no change, but among the metal oxides alone it was hardly better than predicting no change. Barriers for electrons failed the same check (1.6 eV off, no better than no change), and oxynitrides, the interface's own dipole and the other properties are unchecked.", "properties": {"barrier for holes": {"bar": "missed, with an error in a change of 0.63 eV, where 0.5 was allowed and predicting no change gives 1.03", "least_change_taken_as_resolved": "0.65 eV"}}, "failed": {"barrier for electrons": "an error in a change of 1.63 eV, against a bar of 0.50 and 1.60 for predicting no change"}}, "known_limit": "Against 12 measured cases on GaN and SiC, ten of this method's conduction edges were within about 0.8 eV, as often high as low. MgO's was about 3 eV too low, and that of an oxide of Al and Ti 1.5 eV too high. So a change in the barrier for electrons between insulators was no better than predicting none.", "caveats": ["By our own rule, a cell is partly crystallised if its cations' strongest Bragg peak is over half a perfect crystal's. Glassy ones have 0.15 to 0.4 of it, and some lie between.", "The hybrid's gaps of these glasses can miss those of real films by about 2 eV either way. Silica's is 9.9 eV against a measured 8.9 (Afanas'ev and Stesmans, 2000), and MgO's barriers on GaN are 2.3 eV for holes and 0.1 for electrons, against a measured 1.2 and 2.8 (Supardan and colleagues, 2019)."], "quench_ps": 13.8, "partly_crystallised": false, "strongest_bragg_peak_of_the_cations": 0.406, "barriers_ev": {"electrons": 0.509, "holes": 0.623}, "r2scan_gap_at_one_k_point_ev": 2.335, "largest_force_left_ev_angstrom": 0.266, "structure_from_learned_potential": {"lattice_angstrom": [[9.567, 5.524, 0.0], [-9.567, 5.524, 0.0], [0.0, 0.0, 46.786]], "sites_fractional": [["Ga", 0.0014, 0.5036, 0.5996], ["Ga", 0.1684, 0.8356, 0.5995], ["Ga", 0.0022, 0.002, 0.5991], ["Ga", 0.1656, 0.3362, 0.5999], ["Ga", 0.3321, 0.6698, 0.5974], ["Ga", 0.3311, 0.1718, 0.5991], ["Ga", 0.5031, 0.507, 0.6009], ["Ga", 0.6708, 0.837, 0.5996], ["Ga", 0.501, 0.0068, 0.5995], ["Ga", 0.6692, 0.3379, 0.5986], ["Ga", 0.8336, 0.6705, 0.5996], ["Ga", 0.8337, 0.1656, 0.5998], ["N", 0.1645, 0.6686, 0.5843], ["N", 0.3336, 0.0051, 0.5861], ["N", 0.1671, 0.1701, 0.5853], ["N", 0.3349, 0.5019, 0.5864], ["N", 0.5031, 0.8398, 0.5869], ["N", 0.5004, 0.338, 0.5866], ["N", 0.6679, 0.6698, 0.5856], ["N", 0.836, 0.002, 0.5854], ["N", 0.6693, 0.1706, 0.5859], ["N", 0.8345, 0.5042, 0.586], ["N", 0.0005, 0.8345, 0.5855], ["N", 0.9978, 0.335, 0.5865], ["Ga", 0.1656, 0.6668, 0.5436], ["Ga", 0.333, 0.0004, 0.5443], ["Ga", 0.1665, 0.1668, 0.544], ["Ga", 0.3337, 0.4996, 0.5444], ["Ga", 0.501, 0.8346, 0.5444], ["Ga", 0.4999, 0.3343, 0.5445], ["Ga", 0.667, 0.6669, 0.5442], ["Ga", 0.834, 0.0002, 0.5441], ["Ga", 0.6674, 0.1672, 0.5442], ["Ga", 0.834, 0.501, 0.5442], ["Ga", 1.0, 0.8333, 0.5442], ["Ga", 0.9996, 0.3335, 0.5445], ["N", 0.0, 0.5, 0.5305], ["N", 0.1667, 0.8333, 0.5305], ["N", 0.0, 0.0, 0.5305], ["N", 0.1667, 0.3333, 0.5305], ["N", 0.3333, 0.6667, 0.5305], ["N", 0.3333, 0.1667, 0.5305], ["N", 0.5, 0.5, 0.5305], ["N", 0.6667, 0.8333, 0.5305], ["N", 0.5, 0.0, 0.5305], ["N", 0.6667, 0.3333, 0.5305], ["N", 0.8333, 0.6667, 0.5305], ["N", 0.8333, 0.1667, 0.5305], ["Ga", 0.0, 0.5, 0.4887], ["Ga", 0.1667, 0.8333, 0.4887], ["Ga", 0.0, 0.0, 0.4887], ["Ga", 0.1667, 0.3333, 0.4887], ["Ga", 0.3333, 0.6667, 0.4887], ["Ga", 0.3333, 0.1667, 0.4887], ["Ga", 0.5, 0.5, 0.4887], ["Ga", 0.6667, 0.8333, 0.4887], ["Ga", 0.5, 0.0, 0.4887], ["Ga", 0.6667, 0.3333, 0.4887], ["Ga", 0.8333, 0.6667, 0.4887], ["Ga", 0.8333, 0.1667, 0.4887], ["N", 0.1667, 0.6667, 0.475], ["N", 0.3333, 1.0, 0.475], ["N", 0.1667, 0.1667, 0.475], ["N", 0.3333, 0.5, 0.475], ["N", 0.5, 0.8333, 0.475], ["N", 0.5, 0.3333, 0.475], ["N", 0.6667, 0.6667, 0.475], ["N", 0.8333, 1.0, 0.475], ["N", 0.6667, 0.1667, 0.475], ["N", 0.8333, 0.5, 0.475], ["N", 0.0, 0.8333, 0.475], ["N", 1.0, 0.3333, 0.475], ["Ga", 0.1667, 0.6667, 0.4332], ["Ga", 0.3333, 1.0, 0.4332], ["Ga", 0.1667, 0.1667, 0.4332], ["Ga", 0.3333, 0.5, 0.4332], ["Ga", 0.5, 0.8333, 0.4332], ["Ga", 0.5, 0.3333, 0.4332], ["Ga", 0.6667, 0.6667, 0.4332], ["Ga", 0.8333, 1.0, 0.4332], ["Ga", 0.6667, 0.1667, 0.4332], ["Ga", 0.8333, 0.5, 0.4332], ["Ga", 0.0, 0.8333, 0.4332], ["Ga", 1.0, 0.3333, 0.4332], ["N", 0.0, 0.5, 0.4195], ["N", 0.1667, 0.8333, 0.4195], ["N", 0.0, 0.0, 0.4195], ["N", 0.1667, 0.3333, 0.4195], ["N", 0.3333, 0.6667, 0.4195], ["N", 0.3333, 0.1667, 0.4195], ["N", 0.5, 0.5, 0.4195], ["N", 0.6667, 0.8333, 0.4195], ["N", 0.5, 0.0, 0.4195], ["N", 0.6667, 0.3333, 0.4195], ["N", 0.8333, 0.6667, 0.4195], ["N", 0.8333, 0.1667, 0.4195], ["Ga", 0.0, 0.5, 0.3777], ["Ga", 0.1667, 0.8333, 0.3777], ["Ga", 0.0, 0.0, 0.3777], ["Ga", 0.1667, 0.3333, 0.3777], ["Ga", 0.3333, 0.6667, 0.3777], ["Ga", 0.3333, 0.1667, 0.3777], ["Ga", 0.5, 0.5, 0.3777], ["Ga", 0.6667, 0.8333, 0.3777], ["Ga", 0.5, 0.0, 0.3777], ["Ga", 0.6667, 0.3333, 0.3777], ["Ga", 0.8333, 0.6667, 0.3777], ["Ga", 0.8333, 0.1667, 0.3777], ["N", 0.1667, 0.6667, 0.364], ["N", 0.3333, 1.0, 0.364], ["N", 0.1667, 0.1667, 0.364], ["N", 0.3333, 0.5, 0.364], ["N", 0.5, 0.8333, 0.364], ["N", 0.5, 0.3333, 0.364], ["N", 0.6667, 0.6667, 0.364], ["N", 0.8333, 1.0, 0.364], ["N", 0.6667, 0.1667, 0.364], ["N", 0.8333, 0.5, 0.364], ["N", 0.0, 0.8333, 0.364], ["N", 1.0, 0.3333, 0.364], ["H", 0.3333, 1.0, 0.3422], ["H", 0.1667, 0.1667, 0.3422], ["H", 0.3333, 0.5, 0.3422], ["H", 0.5, 0.8333, 0.3422], ["H", 0.6667, 0.6667, 0.3422], ["H", 0.6667, 0.1667, 0.3422], ["H", 0.8333, 0.5, 0.3422], ["H", 0.0, 0.8333, 0.3422], ["H", 1.0, 0.3333, 0.3422], ["Ga", 0.997, 0.4997, 0.9998], ["Ga", 0.1608, 0.8313, 0.0009], ["Ga", 0.9966, 0.9991, 0.0015], ["Ga", 0.1633, 0.3302, 0.9991], ["Ga", 0.3297, 0.6636, 0.0004], ["Ga", 0.3301, 0.1646, 0.0015], ["Ga", 0.4977, 0.4993, 0.9985], ["Ga", 0.6609, 0.8288, 0.9993], ["Ga", 0.495, 0.9976, 1.0], ["Ga", 0.6671, 0.3317, 0.0008], ["Ga", 0.8303, 0.6649, 0.0004], ["Ga", 0.8289, 0.1649, 0.0002], ["N", 0.1642, 0.6662, 0.0136], ["N", 0.3292, 0.9969, 0.0141], ["N", 0.1639, 0.1663, 0.0144], ["N", 0.3304, 0.4959, 0.0136], ["N", 0.4957, 0.8316, 0.0135], ["N", 0.499, 0.3329, 0.0124], ["N", 0.6636, 0.664, 0.0134], ["N", 0.8273, 0.9968, 0.0131], ["N", 0.6623, 0.1622, 0.0139], ["N", 0.8319, 0.4992, 0.0142], ["N", 0.9951, 0.8326, 0.0145], ["N", 0.996, 0.3319, 0.0134], ["Ga", 0.1665, 0.6665, 0.0554], ["Ga", 0.3331, 0.9993, 0.0557], ["Ga", 0.1663, 0.1672, 0.0558], ["Ga", 0.3331, 0.4992, 0.0551], ["Ga", 0.4995, 0.8332, 0.0552], ["Ga", 0.5003, 0.3341, 0.0551], ["Ga", 0.6663, 0.6662, 0.0551], ["Ga", 0.8321, 0.9994, 0.0553], ["Ga", 0.6663, 0.1659, 0.0555], ["Ga", 0.8338, 0.5002, 0.0556], ["Ga", 0.9993, 0.8331, 0.0559], ["Ga", 0.9998, 0.3334, 0.0552], ["N", 0.0, 0.5, 0.0692], ["N", 0.1667, 0.8333, 0.0692], ["N", 0.0, 0.0, 0.0692], ["N", 0.1667, 0.3333, 0.0692], ["N", 0.3333, 0.6667, 0.0692], ["N", 0.3333, 0.1667, 0.0692], ["N", 0.5, 0.5, 0.0692], ["N", 0.6667, 0.8333, 0.0692], ["N", 0.5, 0.0, 0.0692], ["N", 0.6667, 0.3333, 0.0692], ["N", 0.8333, 0.6667, 0.0692], ["N", 0.8333, 0.1667, 0.0692], ["Ga", 0.0, 0.5, 0.111], ["Ga", 0.1667, 0.8333, 0.111], ["Ga", 0.0, 0.0, 0.111], ["Ga", 0.1667, 0.3333, 0.111], ["Ga", 0.3333, 0.6667, 0.111], ["Ga", 0.3333, 0.1667, 0.111], ["Ga", 0.5, 0.5, 0.111], ["Ga", 0.6667, 0.8333, 0.111], ["Ga", 0.5, 0.0, 0.111], ["Ga", 0.6667, 0.3333, 0.111], ["Ga", 0.8333, 0.6667, 0.111], ["Ga", 0.8333, 0.1667, 0.111], ["N", 0.1667, 0.6667, 0.1247], ["N", 0.3333, 1.0, 0.1247], ["N", 0.1667, 0.1667, 0.1247], ["N", 0.3333, 0.5, 0.1247], ["N", 0.5, 0.8333, 0.1247], ["N", 0.5, 0.3333, 0.1247], ["N", 0.6667, 0.6667, 0.1247], ["N", 0.8333, 1.0, 0.1247], ["N", 0.6667, 0.1667, 0.1247], ["N", 0.8333, 0.5, 0.1247], ["N", 0.0, 0.8333, 0.1247], ["N", 1.0, 0.3333, 0.1247], ["Ga", 0.1667, 0.6667, 0.1665], ["Ga", 0.3333, 1.0, 0.1665], ["Ga", 0.1667, 0.1667, 0.1665], ["Ga", 0.3333, 0.5, 0.1665], ["Ga", 0.5, 0.8333, 0.1665], ["Ga", 0.5, 0.3333, 0.1665], ["Ga", 0.6667, 0.6667, 0.1665], ["Ga", 0.8333, 1.0, 0.1665], ["Ga", 0.6667, 0.1667, 0.1665], ["Ga", 0.8333, 0.5, 0.1665], ["Ga", 0.0, 0.8333, 0.1665], ["Ga", 1.0, 0.3333, 0.1665], ["N", 0.0, 0.5, 0.1802], ["N", 0.1667, 0.8333, 0.1802], ["N", 0.0, 0.0, 0.1802], ["N", 0.1667, 0.3333, 0.1802], ["N", 0.3333, 0.6667, 0.1802], ["N", 0.3333, 0.1667, 0.1802], ["N", 0.5, 0.5, 0.1802], ["N", 0.6667, 0.8333, 0.1802], ["N", 0.5, 0.0, 0.1802], ["N", 0.6667, 0.3333, 0.1802], ["N", 0.8333, 0.6667, 0.1802], ["N", 0.8333, 0.1667, 0.1802], ["Ga", 0.0, 0.5, 0.222], ["Ga", 0.1667, 0.8333, 0.222], ["Ga", 0.0, 0.0, 0.222], ["Ga", 0.1667, 0.3333, 0.222], ["Ga", 0.3333, 0.6667, 0.222], ["Ga", 0.3333, 0.1667, 0.222], ["Ga", 0.5, 0.5, 0.222], ["Ga", 0.6667, 0.8333, 0.222], ["Ga", 0.5, 0.0, 0.222], ["Ga", 0.6667, 0.3333, 0.222], ["Ga", 0.8333, 0.6667, 0.222], ["Ga", 0.8333, 0.1667, 0.222], ["N", 0.1667, 0.6667, 0.2357], ["N", 0.3333, 1.0, 0.2357], ["N", 0.1667, 0.1667, 0.2357], ["N", 0.3333, 0.5, 0.2357], ["N", 0.5, 0.8333, 0.2357], ["N", 0.5, 0.3333, 0.2357], ["N", 0.6667, 0.6667, 0.2357], ["N", 0.8333, 1.0, 0.2357], ["N", 0.6667, 0.1667, 0.2357], ["N", 0.8333, 0.5, 0.2357], ["N", 0.0, 0.8333, 0.2357], ["N", 1.0, 0.3333, 0.2357], ["H", 0.3333, 1.0, 0.2575], ["H", 0.1667, 0.1667, 0.2575], ["H", 0.3333, 0.5, 0.2575], ["H", 0.5, 0.8333, 0.2575], ["H", 0.6667, 0.6667, 0.2575], ["H", 0.6667, 0.1667, 0.2575], ["H", 0.8333, 0.5, 0.2575], ["H", 0.0, 0.8333, 0.2575], ["H", 1.0, 0.3333, 0.2575], ["O", 0.0122, 0.5162, 0.9598], ["O", 0.0975, 0.9751, 0.6891], ["O", 0.5616, 0.6819, 0.8973], ["N", 0.8728, 0.1027, 0.803], ["O", 0.3151, 0.5196, 0.7372], ["O", 0.9819, 0.3202, 0.9171], ["O", 0.138, 0.6664, 0.9146], ["Nb", 0.3913, 0.6578, 0.7069], ["Hf", 0.9823, 0.9557, 0.8837], ["O", 0.693, 0.8368, 0.6388], ["Nb", 0.8245, 0.7737, 0.7692], ["O", 0.5127, 0.5667, 0.7023], ["Nb", 0.727, 0.2369, 0.718], ["O", 0.0034, 0.017, 0.9615], ["O", 0.4373, 0.6669, 0.8395], ["N", 0.0207, 0.819, 0.9094], ["O", 0.6853, 0.6013, 0.7556], ["N", 0.0074, 0.6683, 0.6826], ["O", 0.5031, 0.0552, 0.6382], ["O", 0.9664, 0.7962, 0.7984], ["O", 0.735, 0.826, 0.8005], ["Nb", 0.6419, 0.6698, 0.6688], ["O", 0.4864, 0.8333, 0.9177], ["Nb", 0.0114, 0.8176, 0.6614], ["N", 0.1394, 0.3247, 0.9589], ["O", 0.298, 0.9825, 0.9144], ["O", 0.145, 0.3086, 0.6379], ["O", 0.8455, 0.6584, 0.9614], ["Nb", 0.7608, 0.9942, 0.6685], ["O", 0.9438, 0.1019, 0.6868], ["Nb", 0.2602, 0.3263, 0.7388], ["N", 0.6492, 0.1657, 0.9105], ["O", 0.5341, 0.5474, 0.6399], ["O", 0.1416, 0.9376, 0.8613], ["O", 0.6721, 0.0681, 0.6908], ["O", 0.8191, 0.842, 0.6843], ["O", 0.1236, 0.1116, 0.9132], ["Nb", 0.4843, 0.0009, 0.9211], ["O", 0.8648, 0.3553, 0.6923], ["Nb", 0.9653, 0.9649, 0.7186], ["Nb", 0.7533, 0.0269, 0.7714], ["N", 0.7975, 0.9113, 0.7469], ["O", 0.3683, 0.0713, 0.6885], ["O", 0.1317, 0.3931, 0.8326], ["O", 0.642, 0.9279, 0.8552], ["O", 0.4972, 0.5176, 0.9589], ["O", 0.131, 0.7189, 0.8442], ["O", 0.8135, 0.1845, 0.7469], ["O", 0.5588, 0.784, 0.6825], ["O", 0.2333, 0.2901, 0.6985], ["O", 0.7211, 0.384, 0.739], ["Nb", 0.7923, 0.9399, 0.8347], ["O", 0.4832, 0.0033, 0.9605], ["O", 0.023, 0.9969, 0.638], ["O", 0.7193, 0.5625, 0.6891], ["Nb", 0.9671, 0.6597, 0.9337], ["O", 0.4009, 0.9116, 0.8772], ["Hf", 0.3674, 0.843, 0.7759], ["Nb", 0.1679, 0.0001, 0.9392], ["O", 0.34, 0.2001, 0.6407], ["O", 0.2617, 0.8977, 0.7459], ["O", 0.9757, 0.083, 0.851], ["O", 0.6236, 0.7981, 0.9609], ["O", 0.2962, 0.9301, 0.8045], ["O", 0.3102, 0.5162, 0.9157], ["O", 0.5717, 0.9523, 0.7853], ["Nb", 0.4881, 0.1869, 0.659], ["O", 0.8423, 0.4853, 0.9148], ["O", 0.6067, 0.3023, 0.6911], ["O", 0.8337, 0.1612, 0.9595], ["N", 0.4341, 0.3329, 0.7409], ["O", 0.3262, 0.8029, 0.6878], ["Nb", 0.9732, 0.1472, 0.9362], ["O", 0.1267, 0.8324, 0.9617], ["O", 0.8652, 0.0159, 0.9088], ["O", 0.8275, 0.8217, 0.8571], ["Hf", 0.2303, 0.5953, 0.8331], ["O", 0.9935, 0.5095, 0.6396], ["Nb", 0.3806, 0.9502, 0.7157], ["Nb", 0.4833, 0.7665, 0.874], ["O", 0.2256, 0.5497, 0.6868], ["O", 0.9624, 0.816, 0.7401], ["Hf", 0.0828, 0.2182, 0.8128], ["O", 0.089, 0.1181, 0.7376], ["Nb", 0.491, 0.6558, 0.9374], ["Nb", 0.606, 0.4567, 0.7258], ["O", 0.6982, 0.3227, 0.9626], ["O", 0.2925, 0.6657, 0.6348], ["Nb", 0.1577, 0.4763, 0.9374], ["O", 0.4302, 0.8026, 0.7357], ["O", 0.8044, 0.1157, 0.6383], ["O", 0.2986, 0.1327, 0.9627], ["O", 0.6671, 0.3462, 0.6385], ["Hf", 0.1367, 0.1748, 0.6646], ["Nb", 0.7913, 0.3069, 0.9316], ["Nb", 0.1338, 0.9059, 0.8199], ["O", 0.1829, 0.3024, 0.777], ["Hf", 0.826, 0.4804, 0.6676], ["O", 0.834, 0.6719, 0.6402], ["Nb", 0.1681, 0.6591, 0.6623], ["Nb", 0.1997, 0.7985, 0.8824], ["N", 0.1582, 0.8228, 0.6398], ["O", 0.1558, 0.0792, 0.8128], ["O", 0.2622, 0.6635, 0.7933], ["O", 0.539, 0.0923, 0.7334], ["O", 0.3209, 0.6376, 0.961], ["O", 0.2746, 0.6622, 0.875]]}, "structure_after_r2scan": {"lattice_angstrom": [[9.567, 5.524, 0.0], [-9.567, 5.524, 0.0], [0.0, 0.0, 46.786]], "sites_fractional": [["Ga", 0.9998, 0.5001, 0.5996], ["Ga", 0.1665, 0.831, 0.6], ["Ga", 0.9998, 0.9986, 0.6002], ["Ga", 0.1661, 0.3327, 0.601], ["Ga", 0.3292, 0.6647, 0.5984], ["Ga", 0.3305, 0.1685, 0.5981], ["Ga", 0.5022, 0.5038, 0.6013], ["Ga", 0.67, 0.8338, 0.6007], ["Ga", 0.5009, 0.0011, 0.5985], ["Ga", 0.6675, 0.3353, 0.5969], ["Ga", 0.8314, 0.6659, 0.5999], ["Ga", 0.8355, 0.1653, 0.5988], ["N", 0.1636, 0.6657, 0.5845], ["N", 0.3331, 0.0009, 0.5861], ["N", 0.1645, 0.1655, 0.5855], ["N", 0.3343, 0.4986, 0.5867], ["N", 0.501, 0.8333, 0.5872], ["N", 0.4986, 0.3359, 0.5859], ["N", 0.6668, 0.6673, 0.5861], ["N", 0.8341, 0.9983, 0.5855], ["N", 0.6687, 0.1672, 0.5854], ["N", 0.8342, 0.5019, 0.5855], ["N", 0.999, 0.832, 0.5862], ["N", 0.0009, 0.334, 0.5864], ["Ga", 0.1657, 0.6666, 0.5438], ["Ga", 0.3326, 0.9997, 0.5442], ["Ga", 0.1657, 0.1664, 0.5442], ["Ga", 0.3335, 0.4991, 0.5448], ["Ga", 0.5006, 0.8332, 0.5446], ["Ga", 0.4994, 0.3344, 0.5441], ["Ga", 0.6668, 0.6668, 0.5445], ["Ga", 0.8336, 0.9993, 0.5442], ["Ga", 0.6674, 0.1666, 0.5438], ["Ga", 0.8344, 0.5013, 0.544], ["Ga", 0.9998, 0.8332, 0.5447], ["Ga", 0.0007, 0.3338, 0.5446], ["N", 0.0, 0.5, 0.5305], ["N", 0.1667, 0.8333, 0.5305], ["N", 0.0, 0.0, 0.5305], ["N", 0.1667, 0.3333, 0.5305], ["N", 0.3333, 0.6667, 0.5305], ["N", 0.3333, 0.1667, 0.5305], ["N", 0.5, 0.5, 0.5305], ["N", 0.6667, 0.8333, 0.5305], ["N", 0.5, 0.0, 0.5305], ["N", 0.6667, 0.3333, 0.5305], ["N", 0.8333, 0.6667, 0.5305], ["N", 0.8333, 0.1667, 0.5305], ["Ga", 0.0, 0.5, 0.4887], ["Ga", 0.1667, 0.8333, 0.4887], ["Ga", 0.0, 0.0, 0.4887], ["Ga", 0.1667, 0.3333, 0.4887], ["Ga", 0.3333, 0.6667, 0.4887], ["Ga", 0.3333, 0.1667, 0.4887], ["Ga", 0.5, 0.5, 0.4887], ["Ga", 0.6667, 0.8333, 0.4887], ["Ga", 0.5, 0.0, 0.4887], ["Ga", 0.6667, 0.3333, 0.4887], ["Ga", 0.8333, 0.6667, 0.4887], ["Ga", 0.8333, 0.1667, 0.4887], ["N", 0.1667, 0.6667, 0.475], ["N", 0.3333, 1.0, 0.475], ["N", 0.1667, 0.1667, 0.475], ["N", 0.3333, 0.5, 0.475], ["N", 0.5, 0.8333, 0.475], ["N", 0.5, 0.3333, 0.475], ["N", 0.6667, 0.6667, 0.475], ["N", 0.8333, 1.0, 0.475], ["N", 0.6667, 0.1667, 0.475], ["N", 0.8333, 0.5, 0.475], ["N", 0.0, 0.8333, 0.475], ["N", 1.0, 0.3333, 0.475], ["Ga", 0.1667, 0.6667, 0.4332], ["Ga", 0.3333, 1.0, 0.4332], ["Ga", 0.1667, 0.1667, 0.4332], ["Ga", 0.3333, 0.5, 0.4332], ["Ga", 0.5, 0.8333, 0.4332], ["Ga", 0.5, 0.3333, 0.4332], ["Ga", 0.6667, 0.6667, 0.4332], ["Ga", 0.8333, 1.0, 0.4332], ["Ga", 0.6667, 0.1667, 0.4332], ["Ga", 0.8333, 0.5, 0.4332], ["Ga", 0.0, 0.8333, 0.4332], ["Ga", 1.0, 0.3333, 0.4332], ["N", 0.0, 0.5, 0.4195], ["N", 0.1667, 0.8333, 0.4195], ["N", 0.0, 0.0, 0.4195], ["N", 0.1667, 0.3333, 0.4195], ["N", 0.3333, 0.6667, 0.4195], ["N", 0.3333, 0.1667, 0.4195], ["N", 0.5, 0.5, 0.4195], ["N", 0.6667, 0.8333, 0.4195], ["N", 0.5, 0.0, 0.4195], ["N", 0.6667, 0.3333, 0.4195], ["N", 0.8333, 0.6667, 0.4195], ["N", 0.8333, 0.1667, 0.4195], ["Ga", 0.0, 0.5, 0.3777], ["Ga", 0.1667, 0.8333, 0.3777], ["Ga", 0.0, 0.0, 0.3777], ["Ga", 0.1667, 0.3333, 0.3777], ["Ga", 0.3333, 0.6667, 0.3777], ["Ga", 0.3333, 0.1667, 0.3777], ["Ga", 0.5, 0.5, 0.3777], ["Ga", 0.6667, 0.8333, 0.3777], ["Ga", 0.5, 0.0, 0.3777], ["Ga", 0.6667, 0.3333, 0.3777], ["Ga", 0.8333, 0.6667, 0.3777], ["Ga", 0.8333, 0.1667, 0.3777], ["N", 0.1667, 0.6667, 0.364], ["N", 0.3333, 1.0, 0.364], ["N", 0.1667, 0.1667, 0.364], ["N", 0.3333, 0.5, 0.364], ["N", 0.5, 0.8333, 0.364], ["N", 0.5, 0.3333, 0.364], ["N", 0.6667, 0.6667, 0.364], ["N", 0.8333, 1.0, 0.364], ["N", 0.6667, 0.1667, 0.364], ["N", 0.8333, 0.5, 0.364], ["N", 0.0, 0.8333, 0.364], ["N", 1.0, 0.3333, 0.364], ["H", 0.3333, 1.0, 0.3422], ["H", 0.1667, 0.1667, 0.3422], ["H", 0.3333, 0.5, 0.3422], ["H", 0.5, 0.8333, 0.3422], ["H", 0.6667, 0.6667, 0.3422], ["H", 0.6667, 0.1667, 0.3422], ["H", 0.8333, 0.5, 0.3422], ["H", 0.0, 0.8333, 0.3422], ["H", 1.0, 0.3333, 0.3422], ["Ga", 0.001, 0.5016, 0.9998], ["Ga", 0.1651, 0.8338, 0.0012], ["Ga", 0.0008, 0.0018, 0.0015], ["Ga", 0.1676, 0.3331, 0.9995], ["Ga", 0.3341, 0.666, 0.0005], ["Ga", 0.3344, 0.1672, 0.002], ["Ga", 0.5017, 0.5018, 0.9987], ["Ga", 0.665, 0.831, 0.9996], ["Ga", 0.4993, 0.0001, 0.0002], ["Ga", 0.6715, 0.3341, 0.0007], ["Ga", 0.8344, 0.6668, 0.0005], ["Ga", 0.8332, 0.1673, 0.0002], ["N", 0.1681, 0.6682, 0.0136], ["N", 0.3333, 0.9991, 0.0143], ["N", 0.1679, 0.1686, 0.0146], ["N", 0.3347, 0.499, 0.0138], ["N", 0.4996, 0.8337, 0.0136], ["N", 0.5036, 0.3356, 0.0126], ["N", 0.6678, 0.6661, 0.0136], ["N", 0.8316, 0.9992, 0.0132], ["N", 0.6667, 0.1647, 0.014], ["N", 0.8361, 0.5014, 0.0143], ["N", 0.9992, 0.835, 0.0145], ["N", 0.9998, 0.3342, 0.0136], ["Ga", 0.1669, 0.6667, 0.0554], ["Ga", 0.3334, 0.9995, 0.0558], ["Ga", 0.1667, 0.1675, 0.0559], ["Ga", 0.3335, 0.4995, 0.0552], ["Ga", 0.4999, 0.8334, 0.0553], ["Ga", 0.501, 0.3346, 0.0551], ["Ga", 0.6668, 0.6665, 0.0552], ["Ga", 0.8326, 0.9997, 0.0553], ["Ga", 0.6668, 0.1662, 0.0555], ["Ga", 0.8342, 0.5005, 0.0556], ["Ga", 0.9996, 0.8334, 0.0558], ["Ga", 0.0001, 0.3337, 0.0552], ["N", 0.0, 0.5, 0.0692], ["N", 0.1667, 0.8333, 0.0692], ["N", 0.0, 0.0, 0.0692], ["N", 0.1667, 0.3333, 0.0692], ["N", 0.3333, 0.6667, 0.0692], ["N", 0.3333, 0.1667, 0.0692], ["N", 0.5, 0.5, 0.0692], ["N", 0.6667, 0.8333, 0.0692], ["N", 0.5, 0.0, 0.0692], ["N", 0.6667, 0.3333, 0.0692], ["N", 0.8333, 0.6667, 0.0692], ["N", 0.8333, 0.1667, 0.0692], ["Ga", 0.0, 0.5, 0.111], ["Ga", 0.1667, 0.8333, 0.111], ["Ga", 0.0, 0.0, 0.111], ["Ga", 0.1667, 0.3333, 0.111], ["Ga", 0.3333, 0.6667, 0.111], ["Ga", 0.3333, 0.1667, 0.111], ["Ga", 0.5, 0.5, 0.111], ["Ga", 0.6667, 0.8333, 0.111], ["Ga", 0.5, 0.0, 0.111], ["Ga", 0.6667, 0.3333, 0.111], ["Ga", 0.8333, 0.6667, 0.111], ["Ga", 0.8333, 0.1667, 0.111], ["N", 0.1667, 0.6667, 0.1247], ["N", 0.3333, 1.0, 0.1247], ["N", 0.1667, 0.1667, 0.1247], ["N", 0.3333, 0.5, 0.1247], ["N", 0.5, 0.8333, 0.1247], ["N", 0.5, 0.3333, 0.1247], ["N", 0.6667, 0.6667, 0.1247], ["N", 0.8333, 1.0, 0.1247], ["N", 0.6667, 0.1667, 0.1247], ["N", 0.8333, 0.5, 0.1247], ["N", 0.0, 0.8333, 0.1247], ["N", 1.0, 0.3333, 0.1247], ["Ga", 0.1667, 0.6667, 0.1665], ["Ga", 0.3333, 1.0, 0.1665], ["Ga", 0.1667, 0.1667, 0.1665], ["Ga", 0.3333, 0.5, 0.1665], ["Ga", 0.5, 0.8333, 0.1665], ["Ga", 0.5, 0.3333, 0.1665], ["Ga", 0.6667, 0.6667, 0.1665], ["Ga", 0.8333, 1.0, 0.1665], ["Ga", 0.6667, 0.1667, 0.1665], ["Ga", 0.8333, 0.5, 0.1665], ["Ga", 0.0, 0.8333, 0.1665], ["Ga", 1.0, 0.3333, 0.1665], ["N", 0.0, 0.5, 0.1802], ["N", 0.1667, 0.8333, 0.1802], ["N", 0.0, 0.0, 0.1802], ["N", 0.1667, 0.3333, 0.1802], ["N", 0.3333, 0.6667, 0.1802], ["N", 0.3333, 0.1667, 0.1802], ["N", 0.5, 0.5, 0.1802], ["N", 0.6667, 0.8333, 0.1802], ["N", 0.5, 0.0, 0.1802], ["N", 0.6667, 0.3333, 0.1802], ["N", 0.8333, 0.6667, 0.1802], ["N", 0.8333, 0.1667, 0.1802], ["Ga", 0.0, 0.5, 0.222], ["Ga", 0.1667, 0.8333, 0.222], ["Ga", 0.0, 0.0, 0.222], ["Ga", 0.1667, 0.3333, 0.222], ["Ga", 0.3333, 0.6667, 0.222], ["Ga", 0.3333, 0.1667, 0.222], ["Ga", 0.5, 0.5, 0.222], ["Ga", 0.6667, 0.8333, 0.222], ["Ga", 0.5, 0.0, 0.222], ["Ga", 0.6667, 0.3333, 0.222], ["Ga", 0.8333, 0.6667, 0.222], ["Ga", 0.8333, 0.1667, 0.222], ["N", 0.1667, 0.6667, 0.2357], ["N", 0.3333, 1.0, 0.2357], ["N", 0.1667, 0.1667, 0.2357], ["N", 0.3333, 0.5, 0.2357], ["N", 0.5, 0.8333, 0.2357], ["N", 0.5, 0.3333, 0.2357], ["N", 0.6667, 0.6667, 0.2357], ["N", 0.8333, 1.0, 0.2357], ["N", 0.6667, 0.1667, 0.2357], ["N", 0.8333, 0.5, 0.2357], ["N", 0.0, 0.8333, 0.2357], ["N", 1.0, 0.3333, 0.2357], ["H", 0.3333, 1.0, 0.2575], ["H", 0.1667, 0.1667, 0.2575], ["H", 0.3333, 0.5, 0.2575], ["H", 0.5, 0.8333, 0.2575], ["H", 0.6667, 0.6667, 0.2575], ["H", 0.6667, 0.1667, 0.2575], ["H", 0.8333, 0.5, 0.2575], ["H", 0.0, 0.8333, 0.2575], ["H", 1.0, 0.3333, 0.2575], ["O", 0.0214, 0.5191, 0.9601], ["O", 0.1011, 0.9539, 0.6894], ["O", 0.5752, 0.6899, 0.8978], ["N", 0.8893, 0.1176, 0.8049], ["O", 0.3105, 0.5038, 0.7371], ["O", 0.9946, 0.3273, 0.9173], ["O", 0.152, 0.6793, 0.9153], ["Nb", 0.3788, 0.647, 0.7084], ["Hf", 0.0066, 0.973, 0.8835], ["O", 0.6971, 0.8387, 0.64], ["Nb", 0.8493, 0.7818, 0.772], ["O", 0.5417, 0.5908, 0.7102], ["Nb", 0.7395, 0.2324, 0.7168], ["O", 0.0152, 0.0244, 0.9618], ["O", 0.454, 0.682, 0.84], ["N", 0.0298, 0.831, 0.9106], ["O", 0.7021, 0.6028, 0.7637], ["N", 0.9933, 0.6504, 0.6829], ["O", 0.5077, 0.0339, 0.6379], ["O", 0.9943, 0.8094, 0.7993], ["O", 0.7603, 0.8452, 0.8024], ["Nb", 0.6355, 0.6606, 0.6702], ["O", 0.498, 0.8394, 0.9186], ["Nb", 0.0024, 0.7997, 0.6618], ["N", 0.1526, 0.3339, 0.9593], ["O", 0.3123, 0.9911, 0.9152], ["O", 0.1596, 0.3002, 0.639], ["O", 0.8556, 0.6633, 0.9617], ["Nb", 0.8063, 0.0083, 0.6658], ["O", 0.9768, 0.1021, 0.6889], ["Nb", 0.2713, 0.3166, 0.7396], ["N", 0.6663, 0.1741, 0.9114], ["O", 0.5328, 0.5394, 0.6406], ["O", 0.1685, 0.9556, 0.8632], ["O", 0.711, 0.053, 0.6911], ["O", 0.8152, 0.831, 0.6855], ["O", 0.1408, 0.1248, 0.9141], ["Nb", 0.4987, 0.0095, 0.9217], ["O", 0.8817, 0.351, 0.6922], ["Nb", 0.9792, 0.9615, 0.7195], ["Nb", 0.7729, 0.0334, 0.7727], ["N", 0.8241, 0.9202, 0.749], ["O", 0.3712, 0.0773, 0.6877], ["O", 0.1528, 0.4114, 0.8325], ["O", 0.6606, 0.9403, 0.8575], ["O", 0.5054, 0.5227, 0.9593], ["O", 0.1512, 0.7384, 0.8448], ["O", 0.8226, 0.186, 0.748], ["O", 0.5072, 0.7274, 0.6771], ["O", 0.2585, 0.2863, 0.6988], ["O", 0.7221, 0.3801, 0.734], ["Nb", 0.8125, 0.9587, 0.8362], ["O", 0.495, 0.0108, 0.9609], ["O", 0.0079, 0.9915, 0.6397], ["O", 0.6971, 0.5304, 0.6886], ["Nb", 0.9801, 0.6704, 0.9341], ["O", 0.421, 0.9258, 0.8782], ["Hf", 0.3838, 0.8579, 0.7754], ["Nb", 0.1796, 0.0089, 0.9398], ["O", 0.3396, 0.1849, 0.639], ["O", 0.2722, 0.9134, 0.7472], ["O", 0.9949, 0.1034, 0.8527], ["O", 0.6348, 0.8039, 0.9611], ["O", 0.3229, 0.9519, 0.8055], ["O", 0.3223, 0.523, 0.9157], ["O", 0.5874, 0.9573, 0.7843], ["Nb", 0.4941, 0.1705, 0.6565], ["O", 0.8581, 0.4958, 0.9148], ["O", 0.6298, 0.2643, 0.685], ["O", 0.8462, 0.1681, 0.9599], ["N", 0.4532, 0.3436, 0.7447], ["O", 0.3076, 0.7916, 0.6887], ["Nb", 0.9842, 0.1549, 0.9361], ["O", 0.1381, 0.8391, 0.9619], ["O", 0.8806, 0.0241, 0.909], ["O", 0.856, 0.8401, 0.8569], ["Hf", 0.2481, 0.6124, 0.8334], ["O", 0.9824, 0.495, 0.6393], ["Nb", 0.3716, 0.9472, 0.7143], ["Nb", 0.5004, 0.7794, 0.8747], ["O", 0.2085, 0.5375, 0.6892], ["O", 0.9638, 0.8009, 0.74], ["Hf", 0.0992, 0.2309, 0.8143], ["O", 0.1173, 0.1048, 0.7382], ["Nb", 0.5022, 0.6619, 0.9375], ["Nb", 0.62, 0.4816, 0.7312], ["O", 0.7103, 0.3308, 0.9628], ["O", 0.2773, 0.642, 0.6354], ["Nb", 0.1697, 0.4834, 0.9375], ["O", 0.4206, 0.7944, 0.7357], ["O", 0.8316, 0.1341, 0.6375], ["O", 0.3114, 0.1406, 0.9632], ["O", 0.6575, 0.3378, 0.6361], ["Hf", 0.1639, 0.1698, 0.6649], ["Nb", 0.8071, 0.3192, 0.932], ["Nb", 0.1599, 0.9217, 0.8214], ["O", 0.1835, 0.2937, 0.7764], ["Hf", 0.814, 0.4581, 0.6676], ["O", 0.8257, 0.66, 0.6403], ["Nb", 0.1553, 0.6407, 0.6629], ["Nb", 0.2195, 0.8131, 0.8837], ["N", 0.1498, 0.8088, 0.64], ["O", 0.1725, 0.0912, 0.8153], ["O", 0.2781, 0.682, 0.794], ["O", 0.5477, 0.075, 0.728], ["O", 0.3304, 0.6446, 0.961], ["O", 0.2902, 0.6763, 0.8759]]}, "definitions": "The barrier for holes is the channel's valence edge less the insulator's, and that for electrons is the insulator's conduction edge less the channel's. By our own rule, the glass's valence edge passes over one filled level for every 20 anions, which in oxides usually puts it 0.2 to 0.7 eV under the highest, and with nitrogen can put it further. Its conduction edge passes over up to as many empty levels that are spread over fewer than ten atoms.", "run_times": ["r²SCAN and HSE06 on the channel's crystal (4 atoms): 11 s on 16 vCPUs (Intel Xeon).", "melt, quench and vibrations of the glass with PET-MAD, 6 runs (99 atoms): 2,273 to 2,550 s each on 4 vCPUs (AMD EPYC).", "r²SCAN relaxation of the glass in the DFT code, 6 runs (99 atoms): 196 to 606 s each on 16 vCPUs (AMD EPYC, Intel Xeon).", "levels of the glass in the DFT code, once with HSE06 and twice with dielectric-dependent PBE0, 6 runs (99 atoms): 346 to 867 s each on 16 vCPUs (AMD EPYC, Intel Xeon).", "melt and quench of the insulator on the channel with PET-MAD, 10 runs (275 atoms): 604 to 2,128 s each on 16 vCPUs (AMD EPYC, Intel Xeon).", "r²SCAN relaxation of the stack in the DFT code, 10 runs (365 atoms): 422 to 1,528 s each on 16 vCPUs (AMD EPYC, Intel Xeon)."]}